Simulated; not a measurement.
{"material": "amorphous Zr₄₈Ti₂₁Ga₁₆Al₁₅ oxide", "nominal_atomic_percent": {"Al": 5.27, "Ga": 5.62, "O": 64.85, "Ti": 7.38, "Zr": 16.87}, "how_its_cells_were_made": "The learned potential PET-MAD-S 1.6 cooled 6 melts of about 100 atoms (starting temperature 3500 to 3900 K) at 78 to 86 K/ps, with its pressure corrected to DFT's, to 45% of their starting temperature, and then to 300 K in a few ps. VASP, in r²SCAN+rVV10 without spin, then relaxed each glass's atoms and volume at 0 K. Springs kept the hot anions from pairing. So fast a quench leaves more disorder than a real glass has, and the composition may really crystallise or unmix.", "cell": "Number 2 of 6. One cell's values scatter about the glass's.", "atoms_in_the_cell": {"Al": 6, "Ga": 6, "O": 66, "Ti": 7, "Zr": 17}, "structure": {"method": "A learned potential's quench, last relaxed in r²SCAN+rVV10 by our DFT code.", "cubic_cell_side_angstrom": 10.774, "positions_angstrom": {"Al": [[8.32, 6.21, 4.17], [5.29, 1.0, 8.59], [4.97, 4.21, 8.8], [2.01, 4.76, 8.32], [3.89, 9.93, 0.06], [2.11, 2.29, 1.27]], "Ga": [[0.99, 2.82, 6.38], [0.41, 10.54, 5.81], [5.87, 10.22, 2.85], [1.99, 1.22, 9.14], [1.0, 9.19, 8.27], [10.7, 3.37, 9.66]], "O": [[4.93, 3.78, 4.35], [3.4, 4.8, 9.35], [6.54, 7.13, 7.52], [2.07, 6.02, 0.41], [7.56, 4.52, 7.21], [4.87, 4.36, 7.05], [8.88, 7.83, 3.5], [3.6, 1.51, 8.26], [1.53, 9.14, 2.0], [1.84, 1.04, 2.45], [10.4, 9.11, 6.87], [6.04, 7.41, 0.44], [9.98, 0.1, 0.91], [4.46, 6.33, 5.65], [5.12, 0.25, 10.19], [6.51, 10.65, 4.66], [7.69, 8.75, 5.75], [4.08, 5.99, 1.96], [9.12, 4.76, 3.55], [10.44, 4.03, 5.86], [4.29, 10.13, 1.84], [1.66, 3.74, 2.12], [8.39, 0.5, 6.3], [6.73, 3.74, 0.99], [3.78, 8.28, 10.28], [2.26, 5.3, 6.68], [3.56, 8.17, 4.06], [2.23, 10.53, 10.41], [7.12, 0.73, 8.37], [7.84, 9.18, 8.13], [2.75, 2.67, 5.8], [2.27, 8.24, 7.38], [7.3, 6.09, 2.52], [5.78, 5.61, 9.52], [7.77, 9.99, 2.25], [2.76, 5.39, 4.11], [9.07, 6.83, 8.44], [5.05, 10.35, 7.26], [6.23, 1.35, 2.47], [4.17, 0.79, 4.38], [3.79, 2.42, 0.8], [5.76, 2.71, 9.23], [10.1, 8.25, 1.1], [1.53, 0.22, 7.54], [9.26, 2.75, 2.04], [0.4, 5.29, 8.85], [8.91, 1.0, 3.63], [0.07, 1.56, 5.43], [0.84, 7.29, 4.79], [2.17, 10.23, 5.25], [6.09, 8.36, 3.05], [10.07, 4.47, 0.21], [6.7, 6.08, 4.85], [9.34, 3.05, 8.38], [0.8, 8.15, 9.85], [5.78, 1.82, 6.5], [1.35, 3.04, 8.18], [8.51, 6.39, 0.24], [1.12, 2.2, 10.51], [9.1, 6.46, 5.89], [7.77, 2.83, 5.11], [10.48, 10.29, 9.35], [7.69, 1.16, 0.17], [7.86, 8.92, 10.55], [10.49, 9.79, 4.23], [0.43, 6.2, 2.22]], "Ti": [[0.52, 9.59, 0.34], [6.9, 10.25, 6.71], [3.58, 4.37, 5.46], [8.9, 8.04, 6.99], [6.12, 5.74, 6.54], [8.68, 1.01, 1.74], [2.14, 5.39, 2.27]], "Zr": [[9.56, 2.86, 4.17], [0.07, 6.45, 0.07], [8.37, 4.62, 1.5], [8.46, 9.89, 4.23], [5.88, 2.04, 4.42], [2.54, 7.26, 5.72], [5.68, 2.1, 0.56], [7.67, 7.91, 1.61], [4.15, 6.46, 10.72], [9.53, 5.07, 7.37], [7.18, 7.18, 9.5], [2.76, 10.34, 3.24], [7.67, 2.38, 7.16], [8.5, 10.53, 9.67], [5.0, 6.77, 3.63], [0.17, 8.05, 3.13], [3.48, 0.63, 6.35]]}}, "density": {"method": "The volume that VASP's r²SCAN+rVV10 gave after the learned potential's quench.", "known_error": "It was 4% from the measured density (root mean square) in 45 oxide glasses and dense films.", "g_per_cm3": 4.68}, "thermal_conductivity": {"method": "Calculated by the harmonic theory of Allen and Feldman, in r²SCAN+rVV10 without spin, by our plane-wave PAW DFT code. That relaxed the cell's atoms again at its volume, to 0.003 eV/Å, and found its force constants by perturbation theory, at 500 eV and Γ. They were interpolated to 4×4×4 wavevectors, with the long-ranged forces of the Born charges. A mode's diffusivity sums its couplings to the others by the heat flux, and we gave that sum's delta function a Gaussian's standard deviation of 1.2 meV, which is four spacings of the lower half of the modes. The modes have Bose–Einstein statistics, and the structure is frozen at every temperature. Anharmonicity, the long free paths of sound waves, any electrons' heat and a film's interfaces are left out.", "known_error": "It usually reads low, and it failed its check on films. For about 55 bulk oxide glasses at room temperature, it gave a median 0.8 of the measured value, and 0.65 to 1.1 for eight in ten. About a quarter of those were measured as diffusivities, which we multiplied by our own heat capacities. For 19 oxide and nitride films the median was 0.8 too, but that range was 0.5 to 1.6, and it predicted the changes between one laboratory's films no better than assuming none. In–Zn and In–Ga–Zn oxides read 0.45 to 0.75, and no oxide of Hf or Zr could be checked. Other temperatures are nearly unchecked, and the cold values can be much lower still, as Si₃N₄'s was at 100 K.", "at_300_k_w_per_m_k": 0.988, "along_x_y_and_z_at_300_k_w_per_m_k": [0.944, 0.97, 1.05], "by_temperature_w_per_m_k": {"100 K": 0.454, "150 K": 0.656, "200 K": 0.805, "250 K": 0.912, "300 K": 0.988, "400 K": 1.08, "500 K": 1.14, "600 K": 1.17}}, "dielectric_response": {"method": "Perturbation theory in r²SCAN+rVV10 by our DFT code, on a shifted 2×2×2 mesh, with the ions' part from the harmonic modes at Γ. One soft mode can dominate that part in a cell.", "known_error": "These weren't themselves checked against measurements. In 356 oxide cells both constants were a median 2% above those of a method in VASP, whose static constant erred by about 25% against measured oxides. That one was 1.6 to 1.8 times too high for five of nine films with much La or Zr, and only 0.4 to 0.6 of the four highest measured constants, those of Nb₂O₅, SrTa₂O₆, LaLuO₃ and a bismuth borate.", "electronic_dielectric_constant": 4.25, "static_dielectric_constant": 16.6, "mean_born_charges_e": {"Al": 3.1, "Ga": 3.28, "O": -2.35, "Ti": 4.63, "Zr": 4.96}}, "run_times": ["r²SCAN+rVV10 relaxation, perturbation theory with a field and Allen–Feldman sums in our DFT code (102 atoms): 599 s on 16 vCPUs (AMD EPYC)."]}